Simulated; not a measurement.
{"formula": "Lu2Ti2O7", "space_group": "Fd-3m", "property": "refractive index and optical absorption", "method": {"name": "r²SCAN by independent particles, moved to HSE06's gap, without excitons, local fields, phonons or spin–orbit coupling", "program": "dft", "known_error": "In our tests on 54 crystals with direct gaps over 1.2 eV, it missed the refractive index measured below the gap by 3% on average, while Abbe numbers were about a quarter too high, and absorption near the edge was often only half the measured."}, "notes": ["r²SCAN puts lutetium's filled 4f level too high, so it may form the valence top here or mix into it, where a real crystal's doesn't.", "The onsets share the error of HSE06's gap. In our tests on 35 oxides of early transition metals to which it gave over 4 eV, HSE06's gap was always wider than the measured one, mostly an edge of absorption, by 1.0 eV on average.", "The remaining notes are on the crystal's structure and ground state.", "A real form can lie above another if it is made at high pressure or temperature. DFT can also misrank two forms, as r²SCAN puts rutile above anatase, and hcp Co above bcc.", "In a wide-gap oxide of Ti, V, Nb, Ta, Mo or W, the gap in r²SCAN is typically 0 to 15% below the measured edge of absorption, by our tests."], "values": {"refractive_index_at_long_wavelengths": 2.21, "electronic_permittivity": 4.88, "refractive_index_at_589_nm": 2.28, "abbe_number": 25, "onset_of_direct_absorption_at_1_per_μm_eV": 4.47, "onset_above_band_gap_eV": 0.15, "onset_of_direct_absorption_at_10_per_μm_eV": 4.69, "direct_absorption_at_589_nm_per_μm": 0, "efficiency_of_an_ideal_solar_cell_0.5_μm_thick_by_direct_absorption_percent": 0.0}, "structure": {"origin_choice": 2, "cell": {"a": 9.999}, "sites": [["Lu", "16c", 0, 0, 0], ["Ti", "16d", 0.5, 0.5, 0.5], ["O", "8a", 0.125, 0.125, 0.125], ["O", "48f", 0.4179, 0.125, 0.125]], "relaxed_in": "r²SCAN", "starting_structure": "a calculated one from the Materials Project"}, "ground_state": {"method": "r²SCAN", "program": "dft", "energy_above_hull_meV_per_atom": 19, "magnetic_order": "none"}, "notes_on_the_results": {"notes": ["Every transition is moved up by 1.23 eV, which makes the least direct gap 4.37 eV, as in HSE06. The band gap in HSE06 is 4.32 eV, and without phonons nothing is absorbed between the two.", "The transition across r²SCAN's least direct gap, at Γ, is forbidden or nearly so: its Kane energy 2|p|²/m is under 0.01 eV. The first transition at that point whose mean Kane energy is 1 eV or more lies 0.10 eV higher.", "Up to 11 eV, the mean ε₂, smoothed, has peaks of 6.9 at 5.4 eV, 7.7 at 8.4 eV and 5.8 at 10.2 eV.", "The remaining notes are on the crystal's structure and ground state.", "The crystal lies 19 meV per atom above another structure of this formula, one built by analogy with a form of Tb₂Ti₂O₇, in space group P2_1."]}, "run_times": {"this_property": ["HSE06 single point with band energies (22 atoms, 3×3×3 k-mesh, bands at 2 k-points): 28 s on 16 vCPUs (AMD EPYC).", "r²SCAN single point with independent-particle optics, 2 runs (22 atoms, 4×4×4 k-mesh): 15 s (1 k-point for the optics, 73 empty bands) and 2.8 min (98 empty bands) on 4 vCPUs (AMD EPYC).", "Together these used 20 vCPU-minutes."]}}